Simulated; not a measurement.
{"formula": "Sb2O3", "space_group": "Pccn", "property": "Seebeck coefficient against doping and temperature", "of": {"carriers": "holes"}, "method": {"name": "Boltzmann equation at a constant relaxation time, on r²SCAN's bands with spin–orbit coupling", "program": "The DFT code and BoltzTraP2 26.3.1", "known_error": "In our only tests with gaps over 1 eV in r²SCAN, on three oxides and TiCoSb, whose gaps reach 2.2 eV, it fell short of all 14 measured coefficients, typically by a third. Our checks add no k-points between the lines that a note describes, so a value can occasionally be off by several times what they show, above all where many bands cross near an edge, as in a supercell."}, "notes": ["Each mass is that of one parabolic band with as many holes and the same conductivity or Seebeck coefficient.", "The values without an axis are for grains of all orientations side by side.", "While one sign of carrier conducts, the coefficient depends on how the relaxation time changes with energy, and not on its length. The second set of values has scattering in proportion to the density of states, which in doped crystals missed measurements by more, nearly always falling short, and sometimes had the wrong sign.", "Doping only moves the Fermi level in the static crystal's bands, which is crude at 10²¹ per cm³. Phonon drag and polarons are left out, and whether the crystal can be so doped or so heated isn't calculated.", "The remaining notes are on the crystal's structure and ground state.", "The gap in r²SCAN is typically 20 to 30% too narrow, by our tests."], "caution": "The crystal's structure or ground state is in some doubt; see the notes after the results.", "structure": {"cell": {"a": 5.029, "b": 12.519, "c": 5.438}, "sites": [["Sb", "8e", 0.0465, 0.1274, 0.1786], ["O", "4c", 0.25, 0.25, 0.5247], ["O", "8e", 0.152, 0.0592, 0.8567]], "relaxed_in": "r²SCAN", "starting_structure": "a measured one from the Crystallography Open Database"}, "values": {"net_doping_per_cm3": [1e+18, 1e+19, 1e+20, 1e+21], "seebeck_coefficient_microvolt_per_K": {"300 K": [511, 315, 141, 61], "600 K": [624, 427, 240, 108], "900 K": [697, 500, 307, 145]}, "seebeck_coefficient_with_scattering_by_density_of_states_microvolt_per_K": {"300 K": [453, 258, 85, 16], "600 K": [546, 348, 160, 49], "900 K": [611, 413, 222, 82]}, "seebeck_coefficient_by_axis_microvolt_per_K": {"a": {"300 K": [517, 322, 147, 59], "600 K": [631, 434, 246, 108], "900 K": [701, 504, 310, 145]}, "b": {"300 K": [498, 302, 124, 27], "600 K": [590, 393, 203, 71], "900 K": [656, 459, 266, 118]}, "c": {"300 K": [526, 330, 159, 81], "600 K": [658, 461, 274, 128], "900 K": [728, 530, 336, 158]}}, "conductivity_over_relaxation_time_1e18_per_ohm_m_s": {"300 K": [0.022, 0.22, 2.0, 13], "600 K": [0.018, 0.18, 1.7, 13], "900 K": [0.015, 0.15, 1.5, 13]}, "conductivity_over_relaxation_time_by_axis_1e18_per_ohm_m_s": {"a": {"300 K": [0.02, 0.2, 1.9, 13], "600 K": [0.017, 0.17, 1.6, 13], "900 K": [0.015, 0.15, 1.4, 12]}, "b": {"300 K": [0.03, 0.29, 2.5, 9.5], "600 K": [0.02, 0.2, 1.8, 9.0], "900 K": [0.014, 0.14, 1.3, 8.5]}, "c": {"300 K": [0.017, 0.17, 1.7, 17], "600 K": [0.017, 0.17, 1.7, 17], "900 K": [0.017, 0.17, 1.7, 17]}}, "fermi_level_below_the_valence_band_top_eV": {"300 K": [-0.09, -0.03, 0.05, 0.22], "600 K": [-0.24, -0.12, 0.01, 0.2], "900 K": [-0.43, -0.25, -0.06, 0.17]}, "conductivity_mass_in_electron_masses": {"300 K": [1.3, 1.3, 1.4, 2.1], "600 K": [1.6, 1.6, 1.7, 2.2], "900 K": [1.9, 1.9, 1.9, 2.2]}, "seebeck_mass_in_electron_masses": {"300 K": [1.1, 1.2, 1.2, 2.1], "600 K": [1.4, 1.4, 1.5, 2.0], "900 K": [1.6, 1.6, 1.7, 1.9]}, "highest_power_factor_over_relaxation_time_1e10_W_per_m_K2_s": {"300 K": 4.9, "600 K": 15, "900 K": 26}, "doping_at_that_power_factor_per_cm3": {"300 K": 1e+21, "600 K": 1e+21, "900 K": 1e+21}, "seebeck_coefficient_at_that_power_factor_microvolt_per_K": {"300 K": 61, "600 K": 108, "900 K": 145}, "with_a_coefficient_of_at_least_100_microvolt_per_K": {"highest_power_factor_over_relaxation_time_1e10_W_per_m_K2_s": {"300 K": 4.0}, "doping_at_that_power_factor_per_cm3": {"300 K": 1e+20}, "seebeck_coefficient_at_that_power_factor_microvolt_per_K": {"300 K": 134}}, "gap_of_these_bands_eV": 2.65}, "ground_state": {"method": "r²SCAN", "program": "dft", "energy_above_hull_meV_per_atom": 0, "magnetic_order": "none"}, "notes_on_the_results": {"notes": ["The bands have a gap of 2.65 eV, against a gap of 2.66 eV without spin–orbit coupling.", "The sums count the calculated bands' states within 1.2 eV of the band edges, with BoltzTraP2's limit on the Fermi function's argument (fd._FD_XMAX) set to 60. For the second set, our script finds the mean squared velocity at each energy in bins of 0.005 meV, on up to eight randomly shifted k-meshes.", "BoltzTraP2 interpolated the bands from 450 k-points that symmetry leaves distinct, and misses further points near the edges by about 1 meV. The crystal's lattice planes lie up to 12.5 Å apart, so each k-point near a band edge was put on a line of 16 across the zone, at right angles to those planes. As a check, the sums were repeated with lines of half as many, and with a Fourier series that is smoother from one line to the next, each time with other random shifts. That changes the given tables of Seebeck coefficients and conductivities by 4% or less, with a coefficient's size taken as at least 86 μV/K and at most 500.", "The highest power factor is sought among the dopings of 10¹⁷ to 10²¹ per cm³ that give the coefficient the carriers' own sign, and leave the Fermi level within 0.5 eV of the gap. At 300, 600 and 900 K it is still rising at one of those limits. At 300 K its coefficient is under 100 μV/K in size, so the carriers' own conduction of heat would leave a poor thermoelectric.", "The remaining notes are on the crystal's structure and ground state.", "The crystal's relaxation moved far from the starting structure."]}, "run_times": {"this_property": ["r²SCAN+SOC single point with band energies, 5 runs (20 atoms, 36 k-points): from 28 s (bands at 29 k-points) to 3.5 min (bands at 176 k-points) on 16 vCPUs, summing to 6.9 min.", "BoltzTraP2, band interpolation and Boltzmann transport, 3 runs (20 atoms, 11 bands): from 18 s (244 irreducible k-points) to 21 s (450 irreducible k-points) on 4 vCPUs (AMD EPYC), summing to 59 s.", "Together these used 1.9 vCPU-hours."]}}